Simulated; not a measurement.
{"formula": "Ti5IrGa2", "space_group": "I4/mmm", "property": "orbital make-up of the electronic states", "method": {"name": "r²SCAN, with Löwdin's projections of the states", "program": "our DFT code", "known_error": "In our tests on 61 crystals, our DFT code and VASP agreed within 0.05 eV on a centre and 1 point on a share nine times in ten, but another choice of orbitals often changes a share by 10 to 60% of itself, and typically moves a centre by 0.1 eV, or by 0.3 for an early metal's d and 0.7 for a metal's p."}, "notes": ["Our DFT code projects the states on free atoms' orbitals, made orthogonal by Löwdin's method, and our own script averages over energy, so counts and shares are approximate.", "A shell's centre is the mean energy of the middle 80% of its filled states, over all its element's atoms, and its marks are the means around their 10% and 90% points. Its count includes its share of the bonds, so a formally empty shell has one too.", "Energies are from the Fermi level, and states are counted down to −12 eV, or −17 for Ti 3d, Ga 4s and Ga 4p. A shell may have gaps between its marks, so its centre is a mean and needn't be a level. Weight in a distant band can pull a mark far out, and the centre too.", "Densities of states are of both spins, and are converged to about 5%, except beside narrow peaks and in dips. Those at the Fermi level are averaged over about 0.1 eV, so beside a steep edge they take in its tail.", "The rest of the states lies in shells that aren't named, such as most elements' outer s, or in no orbital, as between the atoms. Most metals' empty p shells aren't projected on, so their neighbours' counts and shares take in part of that weight.", "These states are calculated without spin–orbit coupling, which would split Ir 5d."], "caution": "The crystal's structure or ground state is in some doubt; see the notes after the results.", "values": {"filled_shells": {"Ti 3d": {"electrons_per_atom": 3.0, "centre_eV": -1.66, "lower_mark_eV": -4.4, "upper_mark_eV": -0.3}, "Ir 5d": {"electrons_per_atom": 7.8, "centre_eV": -3.81, "lower_mark_eV": -4.4, "upper_mark_eV": -2.7}, "Ga 4s": {"electrons_per_atom": 1.2, "centre_eV": -7.09, "lower_mark_eV": -9.0, "upper_mark_eV": -3.8}, "Ga 4p": {"electrons_per_atom": 2.6, "centre_eV": -3.0, "lower_mark_eV": -6.5, "upper_mark_eV": -0.9}}, "states_at_the_fermi_level_per_eV_per_atom": 0.52, "mean_states_per_eV_per_atom_in_ranges_from_the_fermi_level": {"−1.5 to 0 eV": 0.87, "−0.3 to 0 eV": 0.7, "0 to 0.3 eV": 0.58, "0 to 1.5 eV": 1.14}, "shares_at_the_fermi_level_percent": {"Ti 3d": 83, "Ga 4p": 7, "Ir 5d": 4, "the rest": 5}, "states_at_the_fermi_level_per_eV_per_atom_of_its_element": {"Ti 3d": 0.7, "Ir 5d": 0.16, "Ga 4s": 0.009, "Ga 4p": 0.15}}, "structure": {"cell": {"a": 4.539, "c": 12.017}, "sites": [["Ti", "2a", 0, 0, 0], ["Ti", "8g", 0, 0.5, 0.1216], ["Ir", "2b", 0, 0, 0.5], ["Ga", "4e", 0, 0, 0.2456]], "relaxed_in": "r²SCAN", "starting_structure": "a calculated one from the Alexandria database"}, "ground_state": {"method": "r²SCAN", "program": "our DFT code", "energy_above_hull_meV_per_atom": 74, "magnetic_order": "antiferromagnetic", "kind_of_order_is_decided_in_this_method": false}, "notes_on_the_results": {"notes": ["Within 1.5 eV of the Fermi level the density of states, per eV and atom and averaged over about 0.1 eV, is highest (1.58) at +1.25 eV. Within 1.5 eV of the Fermi level it is lowest (0.52) at the Fermi level.", "The remaining notes are on the crystal's structure and ground state.", "The magnetic order is undecided, since the lowest states are too close to rank with confidence. Only some starts reach its moments, and DFT often gives such a metal moments that the real one lacks, so this one's may not be real."]}, "run_times": {"this_property": ["Our DFT code, r²SCAN single point with density of states (16 atoms, 405 k-points, 2,048-point k-mesh for the density of states, spin-polarised): 6.0 min on 16 vCPUs (AMD EPYC)."]}}